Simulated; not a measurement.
{"formula": "Rh5SnSi", "space_group": "P4/mmm", "property": "optical response and colour of a metal", "method": {"name": "r²SCAN", "program": "dft", "known_error": "In our tests on 21 metals, its reflectance near 633 nm missed the measured one by 4 percentage points in the median, but by 19 to 28 in copper, TiN and AuAl₂, and in an earlier test by 38 in VN."}, "notes": ["The spectrum is that of independent particles, without local fields or spin–orbit coupling. The free electrons' damping isn't calculated, but taken as 0.1 eV. The transitions between bands are smeared by 0.1 eV, and their lifetimes, which would smooth peaks and dips, are left out.", "A reflectance is a flat surface's at normal incidence, and the colour is that of its mirror reflection in daylight. They and ε are means over polarisations. The film is free-standing and has that mean ε, and the sunlight is AM1.5G. The sphere is far smaller than the wavelength, and a value for a range is a mean over photon energy. The dip is the lowest clear local minimum from 390 to 750 nm, and its place is only rough.", "The lowest plasmon is taken as the first energy at which ε₁ rises through zero with an ε₂ under 2, or under 5 if that zero is sharp. The strongest peak of energy loss can lie far higher. Over 8 eV ε₁ often grazes zero, so the plasmon can be many eV wide, and another zero could have counted. Its energy hasn't been tested against measurement."], "structure": {"cell": {"a": 4.014, "c": 6.461}, "sites": [["Rh", "1a", 0, 0, 0], ["Rh", "4i", 0, 0.5, 0.2907], ["Sn", "1c", 0.5, 0.5, 0], ["Si", "1b", 0, 0, 0.5]], "relaxed_in": "r²SCAN", "starting_structure": "a calculated one from the Alexandria database"}, "values": {"unscreened_plasma_energy_of_free_electrons_eV": 4.58, "least_unscreened_plasma_energy_over_polarisations_eV": 4.52, "polarisation_of_plasmon_and_onset": "none, as they are those of the mean ε", "lowest_plasmon_eV": 17.29, "interband_onset_eV": null, "reflectance_percent": {"450 nm": 59, "550 nm": 56, "633 nm": 62, "650 nm": 62}, "permittivity_at_633_nm": {"ε1": -6.5, "ε2": 23}, "dip_in_reflectance": {"wavelength_nm": 530, "reflectance_percent": 55}, "interband_ε2": {"0.5 eV": 89, "0.75 eV": 75, "1 eV": 57, "1.25 eV": 37, "1.5 eV": 24, "2 eV": 22, "3 eV": 17, "5 eV": 7.2}, "plasmonic_quality_−ε1/ε2_at_633_nm": 0.29, "colour_CIELAB": {"L*": 81, "a*": 4, "b*": -2, "C*": 5}, "sunlight_absorbed_by_an_opaque_piece_percent": 34, "daylight_through_a_10_nm_film_percent": 21, "width_of_hyperbolic_range_eV": 0.0, "absorption_of_a_small_sphere_in_water_um2_per_um3": {"400 to 700 nm": 13, "700 to 1350 nm": 4.2}, "mean_interband_ε2_from_800_to_2500_nm": 54}, "ground_state": {"method": "r²SCAN", "program": "dft", "energy_above_hull_meV_per_atom": 86, "magnetic_order": "none"}, "notes_on_the_results": {"notes": ["The free electrons' plasma energy is 4.58 eV (4.6 across c and 4.5 along c). The mean ε₁ first rises through zero at 7.24 eV, but with an ε₂ of 3.8 that is too damped to count as a plasmon. With such a loss a zero counts only if its width is under a fifth of its energy, and this one's width is 5.24 eV. The lowest zero that is sharp, or has little loss, is the plasmon at 17.29 eV.", "The mean ε₂ of the transitions between bands is already over 1 at 0.3 eV, the lowest energy that is looked at, so no onset is given. A clear window, in which it stays under 1 just above the plasmon, is looked for only where the plasmon lies under 5 eV.", "The absorption of a small sphere of it in water has no strong, clear peak between 0.5 and 5 eV, but rises to 69 μm² per μm³ by 5 eV. The sphere's plasmon needs ε₁ near −3.5 and a small ε₂.", "From 6.22 eV to 6.98 eV, ε₁ is negative for one polarisation and positive for another, and that is the widest of several such stretches. But to count as hyperbolic it has to be larger in size than ε₂ in both, and no such range is 0.05 eV wide. Within that stretch it comes nearest at 6.72 eV, where ε is −0.80 + 4.2i across c and 0.48 + 4.6i along c."]}, "run_times": {"this_property": ["r²SCAN single point with independent-particle optics (7 atoms, 576 k-points, 111 bands, k·p interpolation between the k-points): 82 s on 4 vCPUs (Intel Xeon)."]}}